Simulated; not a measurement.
{"title": "The binding of Zn–N pairs in Cu", "host": {"structure": "face-centred cubic", "space_group": "Fm-3m (225)", "sites_in_the_supercell": 108, "its_shortest_side_Å": 10.7}, "method": "Plane-wave PAW DFT in VASP 6.6.1, at 0 K and with no zero-point energy, in one periodic supercell of the ideal crystal. The learned potential PET-MAD proposed starts, and r²SCAN relaxed them. PBEsol and RPBE are single points on those structures, scaled to each one's own volume, and might themselves prefer others. All three share r²SCAN's corrections for a denser k-mesh and for elastic images. Relaxations were at a fixed lattice, at 420 eV on a 2×2×2 shifted mesh. The pairs' began shaken, and any symmetry that they nearly ended with was then made exact. The guests' values are from final single points at 500 eV, on a 4×4×4 shifted mesh, with Gaussian smearing of 0.2 eV extrapolated to none. The denser mesh is 6×6×6 shifted, with r²SCAN's density held, so VASP warns of its stress and forces, which aren't used. The potential relaxed 33 placings of the pair, and r²SCAN 3 of those: the nearest few, and the potential's lowest. So a lower form, or a bound one further apart, can have been missed. Sites are compared without the correction for images, with a replaced atom going to the bulk. No run with a guest had spin.", "definitions": "A binding energy is the total energy of the two lone guests' cells, less that of the pair's cell and the perfect one, so it's positive where they attract. It's corrected for each cell's elastic energy with its periodic images, by point dipoles in an anisotropic continuum, from r²SCAN's stresses and stiffness in all three methods. Each guest is on the site that r²SCAN found lowest for it alone, of those listed as tried, and may shift in a pair. Only the lowest place of each sort is given, and another, such as a second kind of void, can lie within 0.03 eV. The host lacks only the atoms that the guests replace. No further vacancy, antisite or third guest takes part, and nothing precipitates, though any of those may lie far lower. Spins are collinear, with no spin–orbit coupling. A relaxation volume is that by which the free crystal would swell, and a moment is that in the atom's own sphere. A guest's neighbours are the host's atoms up to 0.35 Å beyond its nearest. A lone guest's offset of under 0.1 Å from its site may only be left from a shaken start.", "lab_check": "Pairs of a substitutional and an interstitial guest missed our mark against measurements. For O with Ti, V and Ta in Nb, r²SCAN binds too weakly by 0.19, 0.14 and 0.24 eV (27, 25 and 80%), so its mean error is 37% of their mean binding, where the mark was 30%. The signs and the order are right. Those measurements (Lauf and Altstetter, Acta Metall. 27, 1979) rest on a model of trapping in alloys of a few per cent. No other host, and no interstitial but O, was checked.", "known_errors": "The cell's size is probably the largest error. Going from 108 to 256 atoms moved r²SCAN's binding energy of the closest pair by 0.004 eV (2%) for Al–Al in Cu and 0.005 (10%) for Cu–Cu in Al, but by 0.08 (48%) for Ti–O in Al, whose greatest fell by 0.06 (60%). So one of under about 0.1 eV may be the cell's, even where the methods agree. Relaxing at the coarser settings can leave 0.02 eV, which is 20% of a weak binding of 0.1 eV. In five cases, denser meshes moved r²SCAN's by up to 0.024 eV (at most 14% of a case's largest), and the other two methods', with the shared correction, by up to 0.04 (at most 42%). In two, a higher cutoff with harder datasets moved them by up to 0.008 eV (5%). Those tests moved a lone guest's relaxation volume by up to 1.3 Å³ (20%). A harder search with the same potential, from another seed, found no lower pair in 6 of 6 cases. All these tests were in Al or Cu, but for one of the self-consistent mesh in Mo. Halving the smearing moves a binding energy by 0.005 eV on average (5% of a weak one), and by up to 0.025. No second code has repeated these values.", "host's_volume_per_atom_Å³": {"r²SCAN": 11.39, "PBEsol": 11.31, "RPBE": 12.41}, "lone_guests_in_r²SCAN": {"Zn": {"site": "in place of Cu", "neighbours_Å": "12 Cu at 2.54", "off_its_site_Å": 0.0, "Bader_charge": 0.28, "relaxation_volume_Å³": 2.0, "principal_elastic_dipoles_eV": [2.1, 2.1, 2.1]}, "N": {"site": "between the sites", "other_sites_tried_eV_above_it": {"off-centre in a vacancy of Cu": 0.79}, "neighbours_Å": "6 Cu at 1.92", "Bader_charge": -1.2, "relaxation_volume_Å³": 10.0, "principal_elastic_dipoles_eV": [10.2, 10.2, 10.2]}}, "pairs": [{"distance_Å": 1.99, "binding_energy_eV": {"r²SCAN": -0.09, "PBEsol": -0.113, "RPBE": -0.065}, "of_which_the_corrections_eV": {"for_images": 0.01, "to_the_densest_mesh": 0.0}, "r²SCAN": {"shared_neighbours": 4, "change_in_relaxation_volume_Å³": 0.1, "host's_largest_move_Å": 0.14, "Zn": {"neighbours_Å": "4 Cu at 2.45, 4 Cu at 2.58, 4 Cu at 2.76", "off_its_site_Å": 0.19, "Bader_charge": 0.46}, "N": {"neighbours_Å": "1 Cu at 1.91, 4 Cu at 1.92", "Bader_charge": -1.26}}}, {"distance_Å": 3.16, "binding_energy_eV": {"r²SCAN": 0.004, "PBEsol": 0.009, "RPBE": 0.01}, "of_which_the_corrections_eV": {"for_images": 0.008, "to_the_densest_mesh": 0.003}, "r²SCAN": {"shared_neighbours": 3, "change_in_relaxation_volume_Å³": -0.2, "host's_largest_move_Å": 0.13, "Zn": {"neighbours_Å": "3 Cu at 2.52, 6 Cu at 2.56, 3 Cu at 2.58", "off_its_site_Å": 0.05, "Bader_charge": 0.28}, "N": {"neighbours_Å": "3 Cu at 1.91, 3 Cu at 1.92", "Bader_charge": -1.21}}}, {"distance_Å": 4.02, "binding_energy_eV": {"r²SCAN": 0.006, "PBEsol": 0.005, "RPBE": 0.008}, "of_which_the_corrections_eV": {"for_images": 0.007, "to_the_densest_mesh": 0.002}, "r²SCAN": {"shared_neighbours": 1, "change_in_relaxation_volume_Å³": -0.2, "host's_largest_move_Å": 0.13, "Zn": {"neighbours_Å": "1 Cu at 2.48, 1 Cu at 2.52, 5 Cu at 2.54, 3 Cu at 2.55, 2 Cu at 2.57", "off_its_site_Å": 0.03, "Bader_charge": 0.28}, "N": {"neighbours_Å": "2 Cu at 1.91, 4 Cu at 1.92", "Bader_charge": -1.21}}}], "greatest_binding_energy_of_these_eV": {"r²SCAN": 0.006, "PBEsol": 0.009, "RPBE": 0.01}, "the_methods'_agreement": {"the_closest_form": "repels in r²SCAN, PBEsol and RPBE", "each_method's_lowest_form": "is within 0.02 eV of no binding in r²SCAN, PBEsol and RPBE", "methods_that_prefer_another_form_than_r²SCAN's_by_over_0.02_eV": "none"}, "atoms_near_r²SCAN's_lowest_pair_Å": "Zn 0.00 0.00 0.00; N -3.59 0.00 -1.81; Cu -5.50 0.00 -1.81; Cu -3.59 0.00 -3.73; Cu -1.68 0.00 -1.83; Cu -3.58 0.00 0.10; Cu -3.58 1.92 -1.81; Cu -3.58 -1.92 -1.81; Cu 1.78 0.00 1.78; Cu 1.78 1.81 -0.01; Cu -0.01 1.81 1.79; Cu 1.78 -1.81 -0.01; Cu -0.01 -1.81 1.79; Cu -1.79 0.00 1.81; Cu 1.78 0.00 -1.82; Cu -1.79 1.83 0.01; Cu -1.79 -1.83 0.01; Cu 0.01 1.82 -1.82; Cu 0.01 -1.82 -1.82; Cu -5.40 1.81 -3.62; Cu -5.40 -1.81 -3.62; Cu -5.40 1.81 0.00; Cu -5.40 -1.81 0.00; Cu -1.77 1.82 -3.62; Cu -1.77 -1.82 -3.62", "run_times": ["a reference's energy against its size, by r²SCAN in VASP (1 atoms): 138 s on 32 vCPUs (AMD EPYC).", "a reference's energy against its size, by PBEsol in VASP (1 atoms): 50 s on 32 vCPUs (AMD EPYC).", "a reference's energy against its size, by RPBE in VASP (1 atoms): 55 s on 32 vCPUs (AMD EPYC).", "a relaxation by r²SCAN at the quick settings, in VASP, 9 runs (108 to 109 atoms): 539 to 1,839 s each on 32 vCPUs (AMD EPYC, Intel Xeon).", "the strained host, for its stiffness, by r²SCAN in VASP, 6 runs (1 atoms): 391 to 592 s each on 32 vCPUs (AMD EPYC).", "tests of the perfect cell for a distortion and a moment, by r²SCAN in VASP (108 atoms): 4,659 s on 32 vCPUs (AMD EPYC).", "a single point by r²SCAN at the final settings, and on a denser mesh with its density held, in VASP, 7 runs (108 to 109 atoms): 1,331 to 7,785 s each on 32 vCPUs (AMD EPYC, Intel Xeon).", "a search with the learned potential PET-MAD, 6 runs: 26 to 166 s each on 8 vCPUs (AMD EPYC, Intel Xeon).", "a single point by PBEsol at the final settings, in VASP, 6 runs (108 to 109 atoms): 366 to 2,674 s each on 32 vCPUs (AMD EPYC, Intel Xeon).", "a single point by RPBE at the final settings, in VASP, 6 runs (108 to 109 atoms): 449 to 2,095 s each on 32 vCPUs (AMD EPYC, Intel Xeon)."]}